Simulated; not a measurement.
{"formula": "HfMoAs", "space_group": "P-62m", "property": "phonon-limited electrical resistivity", "method": {"name": "Harmonic phonons and their coupling to the electrons by linear response in r²SCAN, without spin–orbit coupling, and then the Boltzmann equation, whose result our own script scales to the converged plasma energy", "program": "dft", "known_error": "In our tests it gave 0.35 to 1.6 times the measured resistivities of 37 compounds, and typically 0.85 times."}, "notes": ["The mesh of phonons stands for a supercell 14 Å wide. The electrons' smearing of 0.4 eV, with which the phonons were calculated, can hide a weak charge-density wave. For the sums over the Fermi surface, the phonons and their coupling were interpolated onto a much denser mesh.", "The resistivity that is given without an axis is the inverse of the conductivity's mean over directions, the mean free path is a mean too, and the plasma energy a root mean square.", "The mean free path isn't scaled to the converged plasma energy, and its convergence with the mesh for the Fermi surface wasn't checked. With an eighth of the points on the mesh for the Fermi surface, the resistivity comes out within 1%, and the wire's differs by under 1%. The full mesh's density of states is within 3% of the converged one. The phonons' own mesh wasn't refined.", "In our tests on 20 superconductors, λ in r²SCAN was typically 1.5 times the value inferred from experiment."], "values": {"resistivity_300K_microohm_cm": 64, "resistivity_by_axis_300K_microohm_cm": {"a": 110, "c": 35}, "resistivity_rise_300K_percent_per_K": 0.36, "resistivity_77K_microohm_cm": 9.7, "resistivity_of_8nm_wire_along_best_of_three_axes_300K_microohm_cm": 50, "current_weighted_mean_free_path_300K_nm": 5.4, "drude_lifetime_300K_fs": 13, "electronic_thermal_conductivity_by_wiedemann_franz_300K_W_per_m_K": 11, "plasma_energy_eV": 2.4, "plasma_energy_by_axis_eV": {"a": 1.9, "c": 3.3}, "root_mean_square_fermi_speed_1e6_m_per_s": 0.32, "states_of_both_spins_at_fermi_level_per_eV_per_atom": 0.38, "electron_phonon_coupling_lambda": 0.36, "transport_electron_phonon_coupling": 0.36, "phonon_energy_below_which_half_of_the_transport_coupling_lies_meV": 18, "phonon_energy_below_which_half_of_the_resistivity_at_77K_lies_meV": 15}, "structure": {"cell": {"a": 7.087, "c": 3.476}, "sites": [["Hf", "3f", 0.4, 0, 0], ["Mo", "3g", 0.7439, 0, 0.5], ["As", "1a", 0, 0, 0], ["As", "2d", "1/3", "2/3", 0.5]], "relaxed_in": "r²SCAN", "starting_structure": "a calculated one from the Alexandria database"}, "ground_state": {"method": "r²SCAN", "program": "dft", "energy_above_hull_meV_per_atom": 27, "magnetic_order": "none"}, "notes_on_the_results": {"notes": ["In μΩ cm, the resistivity is 1207 times the transport coupling, λ_tr, over the square of the plasma energy in eV, times 0.95 for how fully 300 K excites the phonons, and times 0.91 for the rest: the current favours the states that scatter least, and the bands change within kT of the Fermi level. The rise with temperature and the value at 77 K are by Ziman's formula, which at 77 K lay 10 to 80% above the full Boltzmann equation in our tests.", "The wire is a square one along c, the best of three directions at right angles, whose walls scatter every electron diffusely. Wires in other directions may differ: in our two tests on cubic metals, they gave up to 7% more in NiAl, and about twice as much in ReO₃."]}, "run_times": {"this_property": ["r²SCAN single point, 2 runs (9 atoms): 11 s (112 k-points) and 32 s (686 k-points) on 4 vCPUs (Intel Xeon).", "r²SCAN relaxation (9 atoms, 297 k-points, 3 steps): 22 s on 4 vCPUs (Intel Xeon).", "r²SCAN DFPT electron–phonon coupling with its ground state, Boltzmann resistivity and Eliashberg equations (9 atoms, 128 k-points, 16-point q-mesh, 3,456-point fine k- and q-mesh): 8.5 min on 60 vCPUs (Intel Xeon).", "Together these used 8.6 vCPU-hours."]}}